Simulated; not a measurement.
{"formula": "CsMnS3", "space_group": "P-1", "property": "lattice thermal conductivity", "of": {"temperature_K": 300}, "method": {"name": "the phonons' Boltzmann equation with three-phonon, four-phonon and isotope scattering but none by electrons or spins, and wave-like tunnelling between branches, on forces from r²SCAN+rVV10", "program": "The DFT code, phono3py 4.13 and FourPhonon 1.3, with our own scripts for the force constants", "known_error": "In our test on six metals, against the lattice's part in published calculations that have the electrons' scattering, three came within 15% and three were about 2 to 4 times too high, and four carbides and nitrides that we checked for their high values were 4 to 9 times too high."}, "notes": ["The crystal is taken as perfectly ordered, and any mixing of its elements on one kind of site, as in a solid solution, would usually lower the conductivity, and greatly if their masses differ widely.", "The conductivity is a mean over directions, for the perfect lattice as it is at 0 K, whether or not that survives to this temperature.", "The force constants were fitted to the forces in 142 randomly displaced supercells, without the long-range forces of Born charges, which need a gap.", "The forces are those of the ferromagnetic state that was calculated, at 0 K. Heat that the spins carry is left out, and so is their scattering of phonons. That scattering would lower the lattice's part, above all where the spins are disordered.", "The strongest bonds set the cubic forces' share, which says little of a loosely held atom.", "The carriers' medians are weighted by the heat that each mode carries, and that of the free path needn't be the product of the other two. These medians follow whichever modes still carry the heat, so more scattering can raise them.", "The carriers' speed along a direction is only its part that way, and the figures that name no direction are of the mean.", "Branches are counted from the lowest at each wavevector.", "The phonons' mesh has 891 wavevectors, and a listed mode's share of the heat is that of all its equivalent wavevectors together. The modes nearest Γ also stand for the longer waves that the mesh misses, so their shares, and those of the lowest frequencies, depend on the mesh. The four-phonon rates are sampled at random, so the lifetime and share of a mode that is scattered mostly that way can be far off.", "Tunnelling between branches is in the conductivity, and is left out of the shares of the heat and of the medians.", "An element's sites are numbered in the order in which the structure lists them.", "The heat capacity and the diffusivity too are the vibrations' alone.", "The supercells' electrons are smeared by 0.2 eV, which weakens any anomaly that comes from the Fermi surface.", "Wavevectors q are in the reciprocal axes of the conventional cell.", "The remaining notes are on the crystal's structure and ground state.", "Without a U, r²SCAN+rVV10 can turn an insulating sulfide or selenide with moments into a metal, as r²SCAN did GaV₄S₈ in our tests, though most such metals had no gap in HSE06 either.", "r²SCAN+rVV10 can give a metal moments that are too large, or that the real one lacks, and can choose the wrong order."], "caution": "Some of these results are doubtful; see the notes after them.", "structure": {"cell": {"a": 6.287, "b": 7.198, "c": 7.19, "alpha": 95.04, "beta": 108.85, "gamma": 114.37}, "sites": [["Cs", "2i", 0.2241, 0.3634, 0.1765], ["Mn", "2i", 0.2302, 0.9345, 0.5154], ["S", "2i", 0.1772, 0.6189, 0.5947], ["S", "2i", 0.1866, 0.1798, 0.6943], ["S", "2i", 0.3555, 0.9323, 0.2541]], "relaxed_in": "r²SCAN+rVV10", "starting_structure": "a calculated one from the Open Quantum Materials Database"}, "values": {"conductivity_W_per_m_K": 0.74, "conductivity_by_axis_W_per_m_K": {"a": 1.1, "b": 0.67, "c": 0.47}, "principal_conductivities_W_per_m_K": [0.38, 0.72, 1.1], "isotopically_pure_conductivity_W_per_m_K": 0.74, "conductivity_in_100_nm_grains_W_per_m_K": 0.65, "conductivity_by_axis_within_one_100_nm_grain_W_per_m_K": {"a": 0.97, "b": 0.6, "c": 0.41}, "frequency_below_which_heat_is_carried_in_100_nm_grains_cm-1": {"50%": 37, "90%": 189}, "percent_of_heat_by_the_lowest_three_branches_in_100_nm_grains": 57, "lattice_thermal_diffusivity_mm2_per_s": 0.53, "isochoric_heat_capacity_MJ_per_m3_K": 1.4, "heat_carriers": {"median_free_path_nm": 6.4, "median_speed_km_per_s": 1.6, "median_lifetime_ps": 3.9, "percent_of_heat_capacity_that_carries_half_the_heat": 1.4}, "heat_carriers_along_the_best_direction": {"median_speed_km_per_s": 1.3, "median_lifetime_ps": 3.1, "percent_of_heat_capacity_that_carries_half_the_heat": 1.3}, "heat_carriers_along_the_worst_direction": {"median_speed_km_per_s": 0.83, "median_lifetime_ps": 4.5, "percent_of_heat_capacity_that_carries_half_the_heat": 0.57}, "frequency_below_which_heat_is_carried_cm-1": {"50%": 31, "90%": 172}, "percent_of_heat_by_frequency_cm-1": {"0 to 50": 66, "50 to 100": 13, "100 to 150": 9, "150 to 200": 5, "200 to 250": 0, "250 to 300": 2, "300 to 350": 3, "over 350": 2}, "percent_of_heat_by_branch": {"1": 20, "2": 19, "3": 24, "4": 3, "5": 3, "6": 2, "7 to 30": 29}, "modes_that_carry_the_most_heat": [{"branch": 3, "at": "q = (1/11, −1/9, 0)", "equivalent_wavevectors": 2, "frequency_cm-1": 22, "speed_km_per_s": 3.6, "lifetime_ps": 20, "percent_of_heat": 3.0}, {"branch": 3, "at": "q = (1/11, 0, 0)", "equivalent_wavevectors": 2, "frequency_cm-1": 24, "speed_km_per_s": 4.0, "lifetime_ps": 14, "percent_of_heat": 2.4}, {"branch": 3, "at": "q = (0, 0, 1/9)", "equivalent_wavevectors": 2, "frequency_cm-1": 16, "speed_km_per_s": 3.1, "lifetime_ps": 20, "percent_of_heat": 2.0}, {"branch": 3, "at": "q = (1/11, 0, −1/9)", "equivalent_wavevectors": 2, "frequency_cm-1": 22, "speed_km_per_s": 3.7, "lifetime_ps": 13, "percent_of_heat": 1.9}, {"branch": 2, "at": "q = (1/11, 0, 0)", "equivalent_wavevectors": 2, "frequency_cm-1": 11, "speed_km_per_s": 2.0, "lifetime_ps": 40, "percent_of_heat": 1.6}, {"branch": 3, "at": "q = (0, 1/9, 0)", "equivalent_wavevectors": 2, "frequency_cm-1": 20, "speed_km_per_s": 3.2, "lifetime_ps": 14, "percent_of_heat": 1.6}, {"branch": 1, "at": "q = (1/11, 0, 0)", "equivalent_wavevectors": 2, "frequency_cm-1": 8, "speed_km_per_s": 1.6, "lifetime_ps": 41, "percent_of_heat": 1.1}, {"branch": 1, "at": "q = (0, 1/9, 0)", "equivalent_wavevectors": 2, "frequency_cm-1": 8, "speed_km_per_s": 2.0, "lifetime_ps": 26, "percent_of_heat": 1.1}], "heat_capacity_weighted_anharmonic_linewidth_percent_of_frequency": 5.5, "cubic_forces_at_classical_thermal_displacements_percent_of_harmonic": 23, "four_phonon_percent_of_heat_carrying_phonons_scattering": 20, "tunnelling_percent_of_conductivity": 23}, "ground_state": {"method": "r²SCAN+rVV10", "program": "dft", "energy_above_hull_meV_per_atom": 61, "magnetic_order": "ferromagnetic", "kind_of_order_is_decided_in_this_method": false}, "notes_on_the_results": {"notes": ["The direction of the lowest principal value lies 24° from c.", "In r²SCAN+rVV10 the crystal has no gap, or one of under 0.1 eV. Heat that electrons carry, which is most of a good metal's, is left out, and so is their scattering of phonons. In our test, InAs, InSb and black phosphorus, whose calculated gaps are under 0.1 eV, came within 13% of their measured conductivities. Cu, TiC and θ-TaN came within 15% of the lattice's part in published calculations that have that scattering, but W was 4 times as high. Al was about 2 to 3.5 times as high as published even without it. TiN, HfN, TaC and NbC, which were checked for their high values, were 4 to 9 times as high as published lattice parts.", "The conductivity would be 23% higher without four-phonon scattering, and 1% lower in the relaxation-time approximation.", "Our own correction for the longest sound waves, which phono3py's mesh samples poorly, gives 9% of the conductivity.", "The grains' walls are taken to scatter every phonon. The conductivity in grains includes 0.17 W/(m K) of tunnelling, which was calculated again with the walls' scattering added to the modes' widths. The values by axis within one grain include tunnelling.", "Tunnelling isn't calculated again for the mean values without four-phonon scattering and with one isotope of each element, but is held at 0.17 W/(m K).", "By the fitted force constants, the lowest optical mode at Γ is 48 cm⁻¹, moving the atoms mostly along b, with 94% of its kinetic energy on Cs; and the lowest mode of the waves that double the cell, at q = (0, 0, 1/2), is 8 cm⁻¹, moving the atoms mostly along b, with 39% of its kinetic energy on Cs, 38% on S (14% on S1 and 13% on S2) and 22% on Mn. Under 40 cm⁻¹ the fit can be off by tens of cm⁻¹, and can hide a weak instability. A mode can be low because its atoms are heavy, so these shares needn't show which atom is held most loosely.", "At 300 K its phonons are strongly damped. Heat then also shifts their frequencies, which is left out, and can change the value by a third or more.", "In its harmonic spectrum, by frozen waves, a mode at Γ or on the zone's boundary is too soft, beside the calculation's noise, to be sure of its frequency or that it's real.", "The remaining notes are on the crystal's structure and ground state.", "The magnetic order is undecided, since the lowest states are too close to rank with confidence."]}, "run_times": {"this_property": ["Drawing of randomly displaced supercells: 1 s on 4 vCPUs (AMD EPYC).", "r²SCAN+rVV10 single point, 146 runs (spin-polarised): from 14 s (30 atoms, 24 k-points) to 2.2 min (50 atoms, 24 k-points) on 16 vCPUs, summing to 1.9 h.", "phono3py and FourPhonon, phonon Boltzmann transport with three-phonon scattering and randomly sampled four-phonon processes, after a fit of force constants to given forces (10 atoms, 891 three-phonon q-points): 8.0 min on 16 vCPUs (AMD EPYC).", "Together these used 32 vCPU-hours."]}}